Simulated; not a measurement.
{"fragment": "TiCpCl3", "formula": "TiC5H5Cl3", "covered_by": "(Cp)*, 6 in the cell, or 3.3 a nm²", "abbreviations": {"Cp": "cyclopentadienyl, C5H5"}, "face": "C54-TiSi₂(111)", "about": "Part of a network of reactions for the thermal atomic layer deposition of TiSi2 on itself. The slab was cut from the crystal at rev-vdW-DF2's lattice (a = 4.805, b = 8.267, c = 8.541 Å), and is 6.9 Å thick, with its lowest 42% of atoms held and Si outermost. In rev-vdW-DF2 it had the lowest surface energy of 26 endings of 9 low-index faces that aren't polar, each in its smallest cell, at chemical potentials midway between those of the film's equilibria with its two neighbouring solids. In rev-vdW-DF2's tests of this slab with Cl, CO and an adatom, a finer k-mesh than the energies' moved an energy of adsorption by up to 0.01 eV (1.1%), a wider cell (where the site was the same) by 0.006 eV (0.5%), and more held layers by 0.04 eV (3.5%), where the percentages are of those energies' mean size. The film is taken to be this form of the crystal, though it may grow in another, or be amorphous.", "method": "Plane-wave PAW DFT in our DFT code. rev-vdW-DF2 made the structures and vibrations, from starts that learned potentials proposed, and r²SCAN+rVV10, optB88-vdW and RPBE are single points on those structures. optB88-vdW is close kin to rev-vdW-DF2, so their agreement shows little. RPBE has no dispersion, so it binds large fragments too weakly, to the slab and to each other. A star marks what is adsorbed. Energies are electronic, with no zero-point energy unless they say so. PET-MAD ran with D3 dispersion. The slab is Ti32Si64, with its lowest 40 atoms held, in a cell of 1.82 nm² by 30 Å, with a dipole correction. Its k-mesh is 2×2 shifted for structures and 2×2 shifted for energies, which are extrapolated from a Gaussian smearing of 0.2 eV. Each energy had a search for lower electronic states. rev-vdW-DF2's also tested for a magnet, and the other methods have spin only where it found one. In a bond or a structure the slab's atoms are marked (s) and the layer's (l), and z is from the slab's highest atom under the layer alone. Atoms count as bonded within 1.22 times the sum of their covalent radii plus 0.1 Å, and hollows of different stacking aren't told apart. Wavenumbers are with the slab held still, so by the reduced mass the stretch of a bond to one of its atoms is too low, by up to about half where that atom is much the lighter. The layer is held still too, so the stretch of a heavy atom's bond to one of its light atoms can be several times too low. The layer's copies are spectators, and whatever the equation names is added to them. Every structure has that same count, which stay whole on the slab but are arranged anew, and its energy is taken against the layer alone, as its own search arranged it, which needn't be the lowest way. What is added can squeeze the spectators into the rest of a small cell, which can cost more than on a wide face at this coverage. Only a metal atom that is added, bare or in a complex, may bond to spectators, and not if one of its ligands is their like. Any other bond to one counts as another species, and so as another step. Whether such a layer would form, or last at a process's temperature, isn't tested here.", "the_layer_alone_in_rev-vdW-DF2": {"copies_by_their_bonds": {"C to 1 Si": 5, "C to 1 Si and 1 Ti; H to 1 Ti": 1}}, "known_errors": ["Against 9 binding energies of H, O and small molecules on Ru, Rh and Ir, derived from measurements, the mean absolute error was 0.33 eV (29% of the mean size) in rev-vdW-DF2, 0.49 (43%) in r²SCAN+rVV10, 0.33 (29%) in optB88-vdW and 0.29 (25%) in RPBE. In rev-vdW-DF2, all of them were too strong. RPBE's error is mostly that of NH₃ and two alkanes, which it binds too weakly or not at all. In rev-vdW-DF2, 7 differences between them of over 0.2 eV (0.61 on average) were 25% off, and 100% had the right sign. So rev-vdW-DF2 missed our pass mark (0.2 eV and 25%, with differences under 50% off and 85% right in sign). Trends between faces are barely tested. No measured case had a halogen, a precursor or a large ligand, or was on Mo or a compound.", "In all 26 whole reactions that were checked against tabulated enthalpies (of metal halides, carbonyls and RuO₄), all four methods put the way from the gaseous precursor to the film too far uphill, by a mean 1.6 to 1.9 eV a molecule (47% to 57% of the mean size). Their spread doesn't show this error, and how it's shared among the steps is unknown.", "That check is of clean faces. Among spectators only two values were checked, water's binding among O on Ru and CO's barrier to burning among O on Rh (with 0.44 of a layer, against the measured 0.5), and the mean absolute error was 0.18 eV (20% of the mean size) in rev-vdW-DF2, 0.33 (37%) in r²SCAN+rVV10, 0.18 (21%) in optB88-vdW and 0.27 (30%) in RPBE. These are too few for a pass.", "A lower arrangement may exist. A fragment that is no step's reactant has seldom had such a start.", "Of 161 random states and tops on covered faces, a search twice as long from another seed found one lower by over 0.1 eV for 29 (18%), by 1.12 eV at most, and only a higher one for 25. It found one for 1 of the 2 that had none.", "In 14 random cases with no spin in the narrower cells, VASP's r²SCAN+rVV10 gave the saddles' heights over their two ends within 0.008 eV of this program's on average (1.0% of their mean size), and 0.04 eV at worst."], "search": "The learned potential PET-MAD relaxed 56 starts, and then 32 changes to the lowest. The starts brought the free molecule down onto the layer or into a hole in it, or took its poses from the clean face, so a lower form may lie behind a barrier. Some were set aside, as a spectator rose out of contact with the slab (10 starts); one of the slab's atoms left its site (4 starts). Another learned potential relaxed the lowest again. DFT relaxed 5 of the proposed structures.", "reaction": "TiCpCl3(g) → TiCpCl3*", "its_energy_eV": {"covered": {"rev-vdW-DF2": -0.65, "r²SCAN+rVV10": -0.66, "optB88-vdW": -0.85, "RPBE": 0.81, "range": "1.66 eV, 224% of their mean size (0.20 eV without RPBE)", "signs": "differ, but only by RPBE's"}, "clean": {"rev-vdW-DF2": -0.59, "r²SCAN+rVV10": -0.59, "optB88-vdW": -0.72, "RPBE": 0.36}}, "rise_from_the_clean_face_eV": {"rev-vdW-DF2": -0.05, "r²SCAN+rVV10": -0.07, "optB88-vdW": -0.14, "RPBE": 0.45, "range": "0.59 eV, 332% of their mean size (0.09 eV without RPBE)", "signs": "differ, but only by RPBE's"}, "in_rev-vdW-DF2": {"bonded": "it lies clear of the slab", "bonded_on_the_clean_face": "no bond to the slab", "bonds_to_the_slab_Å": "none, and the nearest contact is 3.47 Å", "own_bonds_Å": {"Ti1–C2": 2.36, "Ti1–C4": 2.37, "C2–C4": 1.42, "Ti1–C6": 2.38, "C4–C6": 1.42, "Ti1–C8": 2.37, "C6–C8": 1.42, "Ti1–C10": 2.35, "C2–C10": 1.42, "C8–C10": 1.42, "Ti1–Cl12": 2.23, "Ti1–Cl13": 2.24, "Ti1–Cl14": 2.27}, "bader_charge_e": -0.16, "bader_charges_e": {"Ti1": 1.82, "C2": -0.12, "C4": -0.13, "C6": -0.14, "C8": -0.12, "C10": -0.14, "Cl12": -0.54, "Cl13": -0.56, "Cl14": -0.59}, "work_function_eV": {"the_layer_alone": 4.22, "with_it": 4.01}, "wavenumbers_cm-1": "23 26 37 40 53 60 65 116 125 146 151 156 260 284 301 389 414 428 592 594 806 818 825 832 832 906 911 1011 1015 1058 1059 1128 1254 1361 1363 1428 1433 3128 3138 3142 3161 3166", "to_the_nearest_spectators_Å": ["Cl14–H(l) 2.63", "Cl14–H(l) 2.78", "Cl14–H(l) 2.86"], "structure_Å": "Ti1 0.00 0.00 4.77; C2 1.27 1.28 6.29; H3 0.81 2.16 6.73; C4 2.01 1.22 5.09; H5 2.23 2.06 4.43; C6 2.37 -0.13 4.86; H7 2.91 -0.51 3.99; C8 1.86 -0.91 5.92; H9 1.94 -1.99 6.02; C10 1.16 -0.04 6.81; H11 0.61 -0.34 7.69; Cl12 -1.77 1.17 5.46; Cl13 -0.71 -2.13 4.68; Cl14 0.12 0.58 2.57; H(l) 1.08 -1.86 2.26; H(l) 2.75 1.19 1.90; H(l) -1.43 2.98 2.49"}, "notes": ["Some of the clean face's values are from a cell of another width."], "run_times": ["a search for a fragment's layers with the learned potential PET-MAD (216 atoms): 9,488 s on 16 vCPUs (AMD EPYC).", "anneals by molecular dynamics, and relaxations with a learned potential, and not DFT (156 atoms): 101 s on one shared H100.", "relaxations with a learned potential, and not DFT, 2 runs (156 to 170 atoms): 2 to 4 s each on one shared H100.", "rev-vdW-DF2 relaxation of a slab in our DFT code, 9 runs (156 to 170 atoms): 371 to 1,617 s each on 16 vCPUs (AMD EPYC, Intel Xeon).", "rev-vdW-DF2 single point on a slab in our DFT code, with a search for lower electronic states, 4 runs (156 to 170 atoms): 61 to 444 s each on 16 vCPUs (AMD EPYC).", "a search for a fragment's poses with the learned potential PET-MAD (110 atoms): 641 s on 16 vCPUs (AMD EPYC).", "a search for a fragment's poses among spectators with the learned potential PET-MAD (170 atoms): 1,022 s on 16 vCPUs (AMD EPYC).", "r²SCAN+rVV10 single point on a slab in our DFT code, with a search for lower electronic states, 2 runs (156 to 170 atoms): 215 to 432 s each on 16 vCPUs (AMD EPYC, Intel Xeon).", "optB88-vdW single point on a slab in our DFT code, with a search for lower electronic states, 2 runs (156 to 170 atoms): 49 to 86 s each on 16 vCPUs (AMD EPYC).", "RPBE single point on a slab in our DFT code, with a search for lower electronic states, 2 runs (156 to 170 atoms): 40 to 93 s each on 16 vCPUs (AMD EPYC, Intel Xeon).", "rev-vdW-DF2 force constants of an adsorbate by finite differences in our DFT code, 3 runs (170 atoms): 690 to 1,688 s each on 16 vCPUs (AMD EPYC, Intel Xeon)."]}